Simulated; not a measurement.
{"material": "amorphous Ge₀.₇Ga₀.₃O₁.₈₅ on 4H-SiC", "family": "amorphous insulators on GaN and silicon carbide", "design": {"channel": "4H-SiC", "host": "Ge", "guest": "Ga", "share": 0.3, "nitrogen": 0}, "what": "one periodic stack of amorphous Ge₀.₇Ga₀.₃O₁.₈₅ and 4H-SiC(0001), with two interfaces", "formula": "Ga12C120Ge28H24O86Si120", "method": "Quenched from the melt with the learned potential PET-MAD, and partly relaxed in r²SCAN with the channel's inner planes held. The barriers use this stack's line-up, HSE06 edges for the channel, and dielectric-dependent PBE0 edges for the vibrating glass. The channel is two mirrored halves, whose backs are capped with hydrogen and face each other across a gap.", "check_against_measurements": {"summary": "Barriers for holes were compared with 18 photoemission values from three groups, mostly of simple oxides on GaN. A change of insulator within one group's values was 0.63 eV off, against 1.03 eV for predicting no change, but among the metal oxides alone it was hardly better than predicting no change. Barriers for electrons failed the same check (1.6 eV off, no better than no change), and oxynitrides, the interface's own dipole and the other properties are unchecked.", "properties": {"barrier for holes": {"bar": "missed, with an error in a change of 0.63 eV, where 0.5 was allowed and predicting no change gives 1.03", "least_change_taken_as_resolved": "0.65 eV"}}, "failed": {"barrier for electrons": "an error in a change of 1.63 eV, against a bar of 0.50 and 1.60 for predicting no change"}}, "known_limit": "Against 12 measured cases on GaN and SiC, ten of this method's conduction edges were within about 0.8 eV, as often high as low. MgO's was about 3 eV too low, and that of an oxide of Al and Ti 1.5 eV too high. So a change in the barrier for electrons between insulators was no better than predicting none.", "caveats": ["By our own rule, a cell is partly crystallised if its cations' strongest Bragg peak is over half a perfect crystal's. Glassy ones have 0.15 to 0.4 of it, and some lie between.", "The hybrid's gaps of these glasses can miss those of real films by about 2 eV either way. Silica's is 9.9 eV against a measured 8.9 (Afanas'ev and Stesmans, 2000), and MgO's barriers on GaN are 2.3 eV for holes and 0.1 for electrons, against a measured 1.2 and 2.8 (Supardan and colleagues, 2019)."], "quench_ps": 14.4, "partly_crystallised": false, "strongest_bragg_peak_of_the_cations": 0.212, "barriers_ev": {"electrons": -0.352, "holes": 3.347}, "r2scan_gap_at_one_k_point_ev": 1.776, "largest_force_left_ev_angstrom": 0.036, "structure_from_learned_potential": {"lattice_angstrom": [[9.228, 5.328, 0.0], [-9.228, 5.328, 0.0], [0.0, 0.0, 47.557]], "sites_fractional": [["Si", 0.9996, 0.4988, 0.576], ["Si", 0.1618, 0.8317, 0.5757], ["Si", 0.9993, 0.9992, 0.5758], ["Si", 0.1642, 0.3295, 0.576], ["Si", 0.3346, 0.669, 0.5775], ["Si", 0.3305, 0.1676, 0.5746], ["Si", 0.4997, 0.5015, 0.5765], ["Si", 0.6627, 0.8355, 0.5785], ["Si", 0.4993, 0.0076, 0.5763], ["Si", 0.664, 0.3337, 0.5744], ["Si", 0.8331, 0.6658, 0.5764], ["Si", 0.8334, 0.174, 0.5778], ["C", 0.1669, 0.6668, 0.5638], ["C", 0.3301, 0.9996, 0.5628], ["C", 0.1652, 0.1659, 0.5619], ["C", 0.332, 0.5007, 0.564], ["C", 0.4988, 0.8375, 0.5641], ["C", 0.4975, 0.3342, 0.5622], ["C", 0.6669, 0.6704, 0.564], ["C", 0.8306, 0.0027, 0.5652], ["C", 0.6667, 0.1686, 0.5626], ["C", 0.8329, 0.4997, 0.5626], ["C", 0.9968, 0.8314, 0.5623], ["C", 0.9998, 0.3337, 0.5629], ["Si", 0.1669, 0.6666, 0.5236], ["Si", 0.3326, 0.9996, 0.5232], ["Si", 0.1665, 0.1666, 0.5229], ["Si", 0.333, 0.5002, 0.5238], ["Si", 0.4999, 0.8341, 0.5239], ["Si", 0.4994, 0.3336, 0.5229], ["Si", 0.667, 0.6679, 0.5239], ["Si", 0.8323, 0.0003, 0.5243], ["Si", 0.667, 0.1667, 0.5232], ["Si", 0.8333, 0.5, 0.5232], ["Si", 0.9991, 0.8327, 0.5231], ["Si", 0.9997, 0.3331, 0.5234], ["C", 0.1667, 0.5, 0.5102], ["C", 0.3333, 0.8333, 0.5102], ["C", 0.1667, 1.0, 0.5102], ["C", 0.3333, 0.3333, 0.5102], ["C", 0.5, 0.6667, 0.5102], ["C", 0.5, 0.1667, 0.5102], ["C", 0.6667, 0.5, 0.5102], ["C", 0.8333, 0.8333, 0.5102], ["C", 0.6667, 1.0, 0.5102], ["C", 0.8333, 0.3333, 0.5102], ["C", 0.0, 0.6667, 0.5102], ["C", 0.0, 0.1667, 0.5102], ["Si", 0.1667, 0.5, 0.4704], ["Si", 0.3333, 0.8333, 0.4704], ["Si", 0.1667, 1.0, 0.4704], ["Si", 0.3333, 0.3333, 0.4704], ["Si", 0.5, 0.6667, 0.4704], ["Si", 0.5, 0.1667, 0.4704], ["Si", 0.6667, 0.5, 0.4704], ["Si", 0.8333, 0.8333, 0.4704], ["Si", 0.6667, 1.0, 0.4704], ["Si", 0.8333, 0.3333, 0.4704], ["Si", 0.0, 0.6667, 0.4704], ["Si", 0.0, 0.1667, 0.4704], ["C", 0.1667, 0.6667, 0.4571], ["C", 0.3333, 0.0, 0.4571], ["C", 0.1667, 0.1667, 0.4571], ["C", 0.3333, 0.5, 0.4571], ["C", 0.5, 0.8333, 0.4571], ["C", 0.5, 0.3333, 0.4571], ["C", 0.6667, 0.6667, 0.4571], ["C", 0.8333, 0.0, 0.4571], ["C", 0.6667, 0.1667, 0.4571], ["C", 0.8333, 0.5, 0.4571], ["C", 0.0, 0.8333, 0.4571], ["C", 0.0, 0.3333, 0.4571], ["Si", 0.1667, 0.6667, 0.4174], ["Si", 0.3333, 0.0, 0.4174], ["Si", 0.1667, 0.1667, 0.4174], ["Si", 0.3333, 0.5, 0.4174], ["Si", 0.5, 0.8333, 0.4174], ["Si", 0.5, 0.3333, 0.4174], ["Si", 0.6667, 0.6667, 0.4174], ["Si", 0.8333, 0.0, 0.4174], ["Si", 0.6667, 0.1667, 0.4174], ["Si", 0.8333, 0.5, 0.4174], ["Si", 0.0, 0.8333, 0.4174], ["Si", 0.0, 0.3333, 0.4174], ["C", 1.0, 0.5, 0.4043], ["C", 0.1667, 0.8333, 0.4043], ["C", 0.0, 0.0, 0.4043], ["C", 0.1667, 0.3333, 0.4043], ["C", 0.3333, 0.6667, 0.4043], ["C", 0.3333, 0.1667, 0.4043], ["C", 0.5, 0.5, 0.4043], ["C", 0.6667, 0.8333, 0.4043], ["C", 0.5, 1.0, 0.4043], ["C", 0.6667, 0.3333, 0.4043], ["C", 0.8333, 0.6667, 0.4043], ["C", 0.8333, 0.1667, 0.4043], ["Si", 1.0, 0.5, 0.3645], ["Si", 0.1667, 0.8333, 0.3645], ["Si", 0.0, 0.0, 0.3645], ["Si", 0.1667, 0.3333, 0.3645], ["Si", 0.3333, 0.6667, 0.3645], ["Si", 0.3333, 0.1667, 0.3645], ["Si", 0.5, 0.5, 0.3645], ["Si", 0.6667, 0.8333, 0.3645], ["Si", 0.5, 1.0, 0.3645], ["Si", 0.6667, 0.3333, 0.3645], ["Si", 0.8333, 0.6667, 0.3645], ["Si", 0.8333, 0.1667, 0.3645], ["C", 0.1667, 0.6667, 0.3512], ["C", 0.3333, 0.0, 0.3512], ["C", 0.1667, 0.1667, 0.3512], ["C", 0.3333, 0.5, 0.3512], ["C", 0.5, 0.8333, 0.3512], ["C", 0.5, 0.3333, 0.3512], ["C", 0.6667, 0.6667, 0.3512], ["C", 0.8333, 0.0, 0.3512], ["C", 0.6667, 0.1667, 0.3512], ["C", 0.8333, 0.5, 0.3512], ["C", 0.0, 0.8333, 0.3512], ["C", 0.0, 0.3333, 0.3512], ["H", 0.1667, 0.6667, 0.3287], ["H", 0.3333, 0.0, 0.3287], ["H", 0.1667, 0.1667, 0.3287], ["H", 0.3333, 0.5, 0.3287], ["H", 0.5, 0.8333, 0.3287], ["H", 0.5, 0.3333, 0.3287], ["H", 0.6667, 0.6667, 0.3287], ["H", 0.8333, 0.0, 0.3287], ["H", 0.6667, 0.1667, 0.3287], ["H", 0.8333, 0.5, 0.3287], ["H", 0.0, 0.8333, 0.3287], ["H", 0.0, 0.3333, 0.3287], ["Si", 0.0009, 0.5036, 0.0009], ["Si", 0.1697, 0.8385, 0.0005], ["Si", 0.9964, 0.0033, 0.9988], ["Si", 0.1683, 0.3393, 0.0005], ["Si", 0.3319, 0.6697, 0.0008], ["Si", 0.3339, 0.168, 0.9992], ["Si", 0.502, 0.5101, 0.9982], ["Si", 0.6676, 0.8368, 0.0012], ["Si", 0.5008, 0.0042, 0.0004], ["Si", 0.6725, 0.3392, 0.9979], ["Si", 0.8391, 0.6738, 0.9988], ["Si", 0.8344, 0.1685, 0.0003], ["C", 0.1668, 0.6704, 0.0139], ["C", 0.3351, 0.0043, 0.0142], ["C", 0.1665, 0.1697, 0.0119], ["C", 0.3356, 0.5045, 0.0136], ["C", 0.4995, 0.8358, 0.0132], ["C", 0.5024, 0.3395, 0.0106], ["C", 0.6699, 0.6701, 0.0128], ["C", 0.833, 0.0025, 0.014], ["C", 0.6685, 0.1713, 0.0127], ["C", 0.835, 0.5051, 0.0127], ["C", 0.0024, 0.8395, 0.0127], ["C", 0.0002, 0.3359, 0.0138], ["Si", 0.1667, 0.6673, 0.0532], ["Si", 0.3336, 0.0008, 0.0532], ["Si", 0.1665, 0.1668, 0.0523], ["Si", 0.334, 0.5006, 0.053], ["Si", 0.4996, 0.8336, 0.053], ["Si", 0.5006, 0.3346, 0.0518], ["Si", 0.6672, 0.6668, 0.0526], ["Si", 0.8335, 0.0004, 0.0532], ["Si", 0.667, 0.1678, 0.0526], ["Si", 0.8333, 0.5008, 0.0525], ["Si", 0.0002, 0.8345, 0.0525], ["Si", 0.9999, 0.3336, 0.0531], ["C", 0.1667, 0.5, 0.0661], ["C", 0.3333, 0.8333, 0.0661], ["C", 0.1667, 1.0, 0.0661], ["C", 0.3333, 0.3333, 0.0661], ["C", 0.5, 0.6667, 0.0661], ["C", 0.5, 0.1667, 0.0661], ["C", 0.6667, 0.5, 0.0661], ["C", 0.8333, 0.8333, 0.0661], ["C", 0.6667, 1.0, 0.0661], ["C", 0.8333, 0.3333, 0.0661], ["C", 0.0, 0.6667, 0.0661], ["C", 0.0, 0.1667, 0.0661], ["Si", 0.1667, 0.5, 0.1059], ["Si", 0.3333, 0.8333, 0.1059], ["Si", 0.1667, 1.0, 0.1059], ["Si", 0.3333, 0.3333, 0.1059], ["Si", 0.5, 0.6667, 0.1059], ["Si", 0.5, 0.1667, 0.1059], ["Si", 0.6667, 0.5, 0.1059], ["Si", 0.8333, 0.8333, 0.1059], ["Si", 0.6667, 1.0, 0.1059], ["Si", 0.8333, 0.3333, 0.1059], ["Si", 0.0, 0.6667, 0.1059], ["Si", 0.0, 0.1667, 0.1059], ["C", 0.1667, 0.6667, 0.1192], ["C", 0.3333, 0.0, 0.1192], ["C", 0.1667, 0.1667, 0.1192], ["C", 0.3333, 0.5, 0.1192], ["C", 0.5, 0.8333, 0.1192], ["C", 0.5, 0.3333, 0.1192], ["C", 0.6667, 0.6667, 0.1192], ["C", 0.8333, 0.0, 0.1192], ["C", 0.6667, 0.1667, 0.1192], ["C", 0.8333, 0.5, 0.1192], ["C", 0.0, 0.8333, 0.1192], ["C", 0.0, 0.3333, 0.1192], ["Si", 0.1667, 0.6667, 0.1588], ["Si", 0.3333, 0.0, 0.1588], ["Si", 0.1667, 0.1667, 0.1588], ["Si", 0.3333, 0.5, 0.1588], ["Si", 0.5, 0.8333, 0.1588], ["Si", 0.5, 0.3333, 0.1588], ["Si", 0.6667, 0.6667, 0.1588], ["Si", 0.8333, 0.0, 0.1588], ["Si", 0.6667, 0.1667, 0.1588], ["Si", 0.8333, 0.5, 0.1588], ["Si", 0.0, 0.8333, 0.1588], ["Si", 0.0, 0.3333, 0.1588], ["C", 1.0, 0.5, 0.172], ["C", 0.1667, 0.8333, 0.172], ["C", 0.0, 0.0, 0.172], ["C", 0.1667, 0.3333, 0.172], ["C", 0.3333, 0.6667, 0.172], ["C", 0.3333, 0.1667, 0.172], ["C", 0.5, 0.5, 0.172], ["C", 0.6667, 0.8333, 0.172], ["C", 0.5, 1.0, 0.172], ["C", 0.6667, 0.3333, 0.172], ["C", 0.8333, 0.6667, 0.172], ["C", 0.8333, 0.1667, 0.172], ["Si", 1.0, 0.5, 0.2118], ["Si", 0.1667, 0.8333, 0.2118], ["Si", 0.0, 0.0, 0.2118], ["Si", 0.1667, 0.3333, 0.2118], ["Si", 0.3333, 0.6667, 0.2118], ["Si", 0.3333, 0.1667, 0.2118], ["Si", 0.5, 0.5, 0.2118], ["Si", 0.6667, 0.8333, 0.2118], ["Si", 0.5, 1.0, 0.2118], ["Si", 0.6667, 0.3333, 0.2118], ["Si", 0.8333, 0.6667, 0.2118], ["Si", 0.8333, 0.1667, 0.2118], ["C", 0.1667, 0.6667, 0.225], ["C", 0.3333, 0.0, 0.225], ["C", 0.1667, 0.1667, 0.225], ["C", 0.3333, 0.5, 0.225], ["C", 0.5, 0.8333, 0.225], ["C", 0.5, 0.3333, 0.225], ["C", 0.6667, 0.6667, 0.225], ["C", 0.8333, 0.0, 0.225], ["C", 0.6667, 0.1667, 0.225], ["C", 0.8333, 0.5, 0.225], ["C", 0.0, 0.8333, 0.225], ["C", 0.0, 0.3333, 0.225], ["H", 0.1667, 0.6667, 0.2475], ["H", 0.3333, 0.0, 0.2475], ["H", 0.1667, 0.1667, 0.2475], ["H", 0.3333, 0.5, 0.2475], ["H", 0.5, 0.8333, 0.2475], ["H", 0.5, 0.3333, 0.2475], ["H", 0.6667, 0.6667, 0.2475], ["H", 0.8333, 0.0, 0.2475], ["H", 0.6667, 0.1667, 0.2475], ["H", 0.8333, 0.5, 0.2475], ["H", 0.0, 0.8333, 0.2475], ["H", 0.0, 0.3333, 0.2475], ["O", 0.1459, 0.8268, 0.6102], ["O", 0.4742, 0.8882, 0.6586], ["O", 0.6385, 0.827, 0.8666], ["O", 0.0122, 0.869, 0.9149], ["O", 0.9384, 0.1046, 0.814], ["Ge", 0.6942, 0.4236, 0.8507], ["O", 0.0736, 0.7816, 0.8664], ["Ge", 0.6254, 0.6736, 0.8519], ["O", 0.2894, 0.8856, 0.7053], ["O", 0.3163, 0.0199, 0.6526], ["O", 0.9306, 0.349, 0.7901], ["O", 0.6921, 0.5699, 0.8676], ["Ga", 0.0627, 0.6342, 0.8484], ["Ge", 0.9984, 0.3195, 0.9037], ["O", 0.8244, 0.2802, 0.9135], ["O", 0.5036, 0.537, 0.9637], ["O", 0.6933, 0.4556, 0.813], ["Ge", 0.6522, 0.6771, 0.6852], ["O", 0.3582, 0.6343, 0.7976], ["O", 0.1694, 0.6927, 0.6578], ["O", 0.505, 0.518, 0.7045], ["O", 0.3097, 0.8809, 0.8023], ["Ge", 0.492, 0.7691, 0.6356], ["O", 0.49, 0.0036, 0.9662], ["O", 0.5392, 0.5431, 0.7724], ["O", 0.9138, 0.3473, 0.729], ["O", 0.3281, 0.1602, 0.6099], ["O", 0.3303, 0.1492, 0.965], ["O", 0.0134, 0.5067, 0.9665], ["O", 0.7017, 0.6925, 0.9194], ["Ge", 0.6203, 0.9312, 0.7392], ["Ge", 0.1358, 0.2717, 0.6453], ["Ge", 0.1717, 0.7754, 0.7316], ["O", 0.5459, 0.9186, 0.7727], ["Ga", 0.9042, 0.9131, 0.8096], ["O", 0.7723, 0.8664, 0.6765], ["O", 0.5236, 0.7586, 0.7244], ["Ga", 0.5415, 0.6085, 0.7389], ["O", 0.0083, 0.0052, 0.8632], ["O", 0.2213, 0.4652, 0.7148], ["Ge", 0.3356, 0.998, 0.9505], ["O", 0.0119, 0.9363, 0.7139], ["Ga", 0.0104, 0.6653, 0.6362], ["O", 0.8359, 0.1623, 0.9661], ["Ge", 0.1119, 0.9416, 0.8821], ["O", 0.2897, 0.0891, 0.8748], ["Ga", 0.8755, 0.4722, 0.8029], ["O", 0.5492, 0.0137, 0.8829], ["O", 0.4813, 0.7449, 0.9189], ["Ge", 0.0338, 0.2698, 0.7936], ["Ge", 0.8679, 0.7052, 0.9278], ["O", 0.7417, 0.7003, 0.7221], ["Ge", 0.8651, 0.4861, 0.7336], ["O", 0.5098, 0.504, 0.6105], ["Ge", 0.7296, 0.3601, 0.9278], ["O", 0.1832, 0.8471, 0.9662], ["O", 0.7072, 0.5759, 0.665], ["Ge", 0.3025, 0.8594, 0.669], ["O", 0.0346, 0.3471, 0.6569], ["O", 0.0111, 0.9991, 0.6092], ["O", 0.8467, 0.5394, 0.9161], ["O", 0.9757, 0.0007, 0.9645], ["Ga", 0.7053, 0.3887, 0.6768], ["O", 0.8347, 0.198, 0.6122], ["O", 0.1383, 0.492, 0.9155], ["O", 0.0924, 0.9611, 0.8102], ["Ge", 0.8908, 0.34, 0.6376], ["Ge", 0.135, 0.8442, 0.7939], ["O", 0.0815, 0.0931, 0.6585], ["Ga", 0.8017, 0.1805, 0.7001], ["O", 0.1739, 0.346, 0.8203], ["O", 0.5388, 0.3023, 0.6546], ["O", 0.4466, 0.5394, 0.8437], ["O", 0.3197, 0.6592, 0.966], ["O", 0.7536, 0.2345, 0.667], ["Ge", 0.5781, 0.6968, 0.9427], ["O", 0.4945, 0.6556, 0.6634], ["O", 0.0012, 0.498, 0.6105], ["Ge", 0.0666, 0.3163, 0.7273], ["O", 0.3457, 0.6759, 0.6122], ["Ge", 0.3697, 0.7859, 0.7816], ["O", 0.646, 0.8348, 0.6135], ["O", 0.1706, 0.3577, 0.9663], ["O", 0.668, 0.8407, 0.9669], ["O", 0.8589, 0.8006, 0.7744], ["O", 0.3047, 0.3598, 0.6595], ["Ge", 0.4628, 0.1208, 0.8893], ["Ga", 0.0455, 0.1764, 0.8499], ["Ge", 0.5991, 0.896, 0.8974], ["O", 0.6492, 0.3292, 0.6089], ["O", 0.8797, 0.4625, 0.846], ["O", 0.0316, 0.1937, 0.9208], ["O", 0.0157, 0.8326, 0.6575], ["Ga", 0.1429, 0.9829, 0.6314], ["O", 0.8652, 0.4838, 0.6515], ["Ga", 0.6556, 0.4974, 0.6288], ["O", 0.1562, 0.31, 0.6096], ["Ge", 0.8711, 0.863, 0.7391], ["O", 0.7082, 0.4046, 0.7141], ["O", 0.5681, 0.25, 0.8594], ["Ge", 0.8904, 0.0707, 0.9424], ["Ge", 0.4719, 0.1575, 0.6306], ["O", 0.1269, 0.8668, 0.7571], ["O", 0.8035, 0.9799, 0.7457], ["O", 0.8335, 0.6468, 0.611], ["Ge", 0.1653, 0.5076, 0.9514], ["O", 0.1002, 0.2619, 0.7605], ["O", 0.3362, 0.9774, 0.9154], ["Ge", 0.2965, 0.539, 0.829], ["O", 0.6946, 0.3492, 0.9641], ["O", 0.5027, 0.032, 0.6108], ["Ga", 0.3419, 0.4905, 0.6858], ["O", 0.7363, 0.7434, 0.8205], ["O", 0.5523, 0.26, 0.9154], ["Ga", 0.7106, 0.6051, 0.7884], ["O", 0.0299, 0.6657, 0.809], ["O", 0.852, 0.6849, 0.9649], ["O", 0.6321, 0.0656, 0.7174], ["O", 0.8279, 0.5247, 0.7672], ["O", 0.7621, 0.9801, 0.9163], ["O", 0.2557, 0.7028, 0.7524], ["O", 0.0084, 0.6385, 0.7174], ["Ge", 0.9606, 0.9343, 0.6784], ["O", 0.9701, 0.173, 0.7037], ["O", 0.0175, 0.3062, 0.8679], ["O", 0.2149, 0.6052, 0.8506]]}, "structure_after_r2scan": {"lattice_angstrom": [[9.228, 5.328, 0.0], [-9.228, 5.328, 0.0], [0.0, 0.0, 47.557]], "sites_fractional": [["Si", 0.0007, 0.4969, 0.576], ["Si", 0.1631, 0.8297, 0.5754], ["Si", 0.0006, 0.998, 0.576], ["Si", 0.1652, 0.3281, 0.5759], ["Si", 0.3353, 0.6664, 0.5775], ["Si", 0.3313, 0.1657, 0.5747], ["Si", 0.5008, 0.4999, 0.5767], ["Si", 0.6638, 0.8327, 0.5785], ["Si", 0.5002, 0.0054, 0.5764], ["Si", 0.6645, 0.332, 0.5746], ["Si", 0.8346, 0.6641, 0.5765], ["Si", 0.834, 0.172, 0.5777], ["C", 0.1678, 0.6649, 0.5638], ["C", 0.3311, 0.9982, 0.5629], ["C", 0.166, 0.1647, 0.5621], ["C", 0.3329, 0.4989, 0.5641], ["C", 0.4998, 0.8356, 0.5643], ["C", 0.4981, 0.3327, 0.5624], ["C", 0.668, 0.6684, 0.5641], ["C", 0.8316, 0.0009, 0.5655], ["C", 0.6674, 0.1672, 0.5628], ["C", 0.8337, 0.498, 0.5628], ["C", 0.9978, 0.8303, 0.5625], ["C", 0.0006, 0.332, 0.563], ["Si", 0.167, 0.6661, 0.5236], ["Si", 0.3327, 0.9994, 0.5232], ["Si", 0.1667, 0.1663, 0.5229], ["Si", 0.3332, 0.4998, 0.5238], ["Si", 0.5001, 0.8339, 0.5239], ["Si", 0.4993, 0.3333, 0.523], ["Si", 0.6673, 0.6675, 0.5239], ["Si", 0.8325, 1.0, 0.5243], ["Si", 0.6671, 0.1666, 0.5232], ["Si", 0.8334, 0.4996, 0.5232], ["Si", 0.9991, 0.8325, 0.5232], ["Si", 0.9998, 0.3329, 0.5234], ["C", 0.1667, 0.5, 0.5102], ["C", 0.3333, 0.8333, 0.5102], ["C", 0.1667, 1.0, 0.5102], ["C", 0.3333, 0.3333, 0.5102], ["C", 0.5, 0.6667, 0.5102], ["C", 0.5, 0.1667, 0.5102], ["C", 0.6667, 0.5, 0.5102], ["C", 0.8333, 0.8333, 0.5102], ["C", 0.6667, 1.0, 0.5102], ["C", 0.8333, 0.3333, 0.5102], ["C", 0.0, 0.6667, 0.5102], ["C", 0.0, 0.1667, 0.5102], ["Si", 0.1667, 0.5, 0.4704], ["Si", 0.3333, 0.8333, 0.4704], ["Si", 0.1667, 1.0, 0.4704], ["Si", 0.3333, 0.3333, 0.4704], ["Si", 0.5, 0.6667, 0.4704], ["Si", 0.5, 0.1667, 0.4704], ["Si", 0.6667, 0.5, 0.4704], ["Si", 0.8333, 0.8333, 0.4704], ["Si", 0.6667, 1.0, 0.4704], ["Si", 0.8333, 0.3333, 0.4704], ["Si", 0.0, 0.6667, 0.4704], ["Si", 0.0, 0.1667, 0.4704], ["C", 0.1667, 0.6667, 0.4571], ["C", 0.3333, 0.0, 0.4571], ["C", 0.1667, 0.1667, 0.4571], ["C", 0.3333, 0.5, 0.4571], ["C", 0.5, 0.8333, 0.4571], ["C", 0.5, 0.3333, 0.4571], ["C", 0.6667, 0.6667, 0.4571], ["C", 0.8333, 0.0, 0.4571], ["C", 0.6667, 0.1667, 0.4571], ["C", 0.8333, 0.5, 0.4571], ["C", 0.0, 0.8333, 0.4571], ["C", 0.0, 0.3333, 0.4571], ["Si", 0.1667, 0.6667, 0.4174], ["Si", 0.3333, 0.0, 0.4174], ["Si", 0.1667, 0.1667, 0.4174], ["Si", 0.3333, 0.5, 0.4174], ["Si", 0.5, 0.8333, 0.4174], ["Si", 0.5, 0.3333, 0.4174], ["Si", 0.6667, 0.6667, 0.4174], ["Si", 0.8333, 0.0, 0.4174], ["Si", 0.6667, 0.1667, 0.4174], ["Si", 0.8333, 0.5, 0.4174], ["Si", 0.0, 0.8333, 0.4174], ["Si", 0.0, 0.3333, 0.4174], ["C", 1.0, 0.5, 0.4043], ["C", 0.1667, 0.8333, 0.4043], ["C", 0.0, 0.0, 0.4043], ["C", 0.1667, 0.3333, 0.4043], ["C", 0.3333, 0.6667, 0.4043], ["C", 0.3333, 0.1667, 0.4043], ["C", 0.5, 0.5, 0.4043], ["C", 0.6667, 0.8333, 0.4043], ["C", 0.5, 1.0, 0.4043], ["C", 0.6667, 0.3333, 0.4043], ["C", 0.8333, 0.6667, 0.4043], ["C", 0.8333, 0.1667, 0.4043], ["Si", 1.0, 0.5, 0.3645], ["Si", 0.1667, 0.8333, 0.3645], ["Si", 0.0, 0.0, 0.3645], ["Si", 0.1667, 0.3333, 0.3645], ["Si", 0.3333, 0.6667, 0.3645], ["Si", 0.3333, 0.1667, 0.3645], ["Si", 0.5, 0.5, 0.3645], ["Si", 0.6667, 0.8333, 0.3645], ["Si", 0.5, 1.0, 0.3645], ["Si", 0.6667, 0.3333, 0.3645], ["Si", 0.8333, 0.6667, 0.3645], ["Si", 0.8333, 0.1667, 0.3645], ["C", 0.1667, 0.6667, 0.3512], ["C", 0.3333, 0.0, 0.3512], ["C", 0.1667, 0.1667, 0.3512], ["C", 0.3333, 0.5, 0.3512], ["C", 0.5, 0.8333, 0.3512], ["C", 0.5, 0.3333, 0.3512], ["C", 0.6667, 0.6667, 0.3512], ["C", 0.8333, 0.0, 0.3512], ["C", 0.6667, 0.1667, 0.3512], ["C", 0.8333, 0.5, 0.3512], ["C", 0.0, 0.8333, 0.3512], ["C", 0.0, 0.3333, 0.3512], ["H", 0.1667, 0.6667, 0.3287], ["H", 0.3333, 0.0, 0.3287], ["H", 0.1667, 0.1667, 0.3287], ["H", 0.3333, 0.5, 0.3287], ["H", 0.5, 0.8333, 0.3287], ["H", 0.5, 0.3333, 0.3287], ["H", 0.6667, 0.6667, 0.3287], ["H", 0.8333, 0.0, 0.3287], ["H", 0.6667, 0.1667, 0.3287], ["H", 0.8333, 0.5, 0.3287], ["H", 0.0, 0.8333, 0.3287], ["H", 0.0, 0.3333, 0.3287], ["Si", 0.0002, 0.4998, 0.0008], ["Si", 0.1669, 0.8338, 0.001], ["Si", 0.996, 0.9989, 0.9995], ["Si", 0.1675, 0.3356, 0.0008], ["Si", 0.3312, 0.6662, 0.0006], ["Si", 0.3319, 0.165, 0.9993], ["Si", 0.5013, 0.5053, 0.9988], ["Si", 0.6668, 0.833, 0.0009], ["Si", 0.4977, 0.0004, 0.9994], ["Si", 0.6716, 0.3347, 0.9981], ["Si", 0.8379, 0.669, 0.9992], ["Si", 0.8334, 0.1643, 0.0002], ["C", 0.166, 0.6668, 0.0138], ["C", 0.3336, 0.001, 0.014], ["C", 0.1656, 0.1667, 0.0121], ["C", 0.3351, 0.5015, 0.0136], ["C", 0.499, 0.8336, 0.0125], ["C", 0.5016, 0.3354, 0.0105], ["C", 0.6691, 0.6669, 0.0128], ["C", 0.832, 0.9991, 0.0138], ["C", 0.6666, 0.1666, 0.0121], ["C", 0.8341, 0.5009, 0.0126], ["C", 0.0007, 0.8353, 0.013], ["C", 0.9988, 0.3322, 0.0136], ["Si", 0.1665, 0.6666, 0.0532], ["Si", 0.3335, 0.0003, 0.0531], ["Si", 0.1663, 0.1664, 0.0525], ["Si", 0.3339, 0.5003, 0.053], ["Si", 0.4995, 0.8333, 0.0527], ["Si", 0.5005, 0.3339, 0.0519], ["Si", 0.6672, 0.6663, 0.0527], ["Si", 0.8332, 0.9998, 0.0531], ["Si", 0.6665, 0.1667, 0.0524], ["Si", 0.8333, 0.5, 0.0526], ["Si", 0.9999, 0.8338, 0.0528], ["Si", 0.9995, 0.3329, 0.053], ["C", 0.1667, 0.5, 0.0661], ["C", 0.3333, 0.8333, 0.0661], ["C", 0.1667, 1.0, 0.0661], ["C", 0.3333, 0.3333, 0.0661], ["C", 0.5, 0.6667, 0.0661], ["C", 0.5, 0.1667, 0.0661], ["C", 0.6667, 0.5, 0.0661], ["C", 0.8333, 0.8333, 0.0661], ["C", 0.6667, 1.0, 0.0661], ["C", 0.8333, 0.3333, 0.0661], ["C", 0.0, 0.6667, 0.0661], ["C", 0.0, 0.1667, 0.0661], ["Si", 0.1667, 0.5, 0.1059], ["Si", 0.3333, 0.8333, 0.1059], ["Si", 0.1667, 1.0, 0.1059], ["Si", 0.3333, 0.3333, 0.1059], ["Si", 0.5, 0.6667, 0.1059], ["Si", 0.5, 0.1667, 0.1059], ["Si", 0.6667, 0.5, 0.1059], ["Si", 0.8333, 0.8333, 0.1059], ["Si", 0.6667, 1.0, 0.1059], ["Si", 0.8333, 0.3333, 0.1059], ["Si", 0.0, 0.6667, 0.1059], ["Si", 0.0, 0.1667, 0.1059], ["C", 0.1667, 0.6667, 0.1192], ["C", 0.3333, 0.0, 0.1192], ["C", 0.1667, 0.1667, 0.1192], ["C", 0.3333, 0.5, 0.1192], ["C", 0.5, 0.8333, 0.1192], ["C", 0.5, 0.3333, 0.1192], ["C", 0.6667, 0.6667, 0.1192], ["C", 0.8333, 0.0, 0.1192], ["C", 0.6667, 0.1667, 0.1192], ["C", 0.8333, 0.5, 0.1192], ["C", 0.0, 0.8333, 0.1192], ["C", 0.0, 0.3333, 0.1192], ["Si", 0.1667, 0.6667, 0.1588], ["Si", 0.3333, 0.0, 0.1588], ["Si", 0.1667, 0.1667, 0.1588], ["Si", 0.3333, 0.5, 0.1588], ["Si", 0.5, 0.8333, 0.1588], ["Si", 0.5, 0.3333, 0.1588], ["Si", 0.6667, 0.6667, 0.1588], ["Si", 0.8333, 0.0, 0.1588], ["Si", 0.6667, 0.1667, 0.1588], ["Si", 0.8333, 0.5, 0.1588], ["Si", 0.0, 0.8333, 0.1588], ["Si", 0.0, 0.3333, 0.1588], ["C", 1.0, 0.5, 0.172], ["C", 0.1667, 0.8333, 0.172], ["C", 0.0, 0.0, 0.172], ["C", 0.1667, 0.3333, 0.172], ["C", 0.3333, 0.6667, 0.172], ["C", 0.3333, 0.1667, 0.172], ["C", 0.5, 0.5, 0.172], ["C", 0.6667, 0.8333, 0.172], ["C", 0.5, 1.0, 0.172], ["C", 0.6667, 0.3333, 0.172], ["C", 0.8333, 0.6667, 0.172], ["C", 0.8333, 0.1667, 0.172], ["Si", 1.0, 0.5, 0.2118], ["Si", 0.1667, 0.8333, 0.2118], ["Si", 0.0, 0.0, 0.2118], ["Si", 0.1667, 0.3333, 0.2118], ["Si", 0.3333, 0.6667, 0.2118], ["Si", 0.3333, 0.1667, 0.2118], ["Si", 0.5, 0.5, 0.2118], ["Si", 0.6667, 0.8333, 0.2118], ["Si", 0.5, 1.0, 0.2118], ["Si", 0.6667, 0.3333, 0.2118], ["Si", 0.8333, 0.6667, 0.2118], ["Si", 0.8333, 0.1667, 0.2118], ["C", 0.1667, 0.6667, 0.225], ["C", 0.3333, 0.0, 0.225], ["C", 0.1667, 0.1667, 0.225], ["C", 0.3333, 0.5, 0.225], ["C", 0.5, 0.8333, 0.225], ["C", 0.5, 0.3333, 0.225], ["C", 0.6667, 0.6667, 0.225], ["C", 0.8333, 0.0, 0.225], ["C", 0.6667, 0.1667, 0.225], ["C", 0.8333, 0.5, 0.225], ["C", 0.0, 0.8333, 0.225], ["C", 0.0, 0.3333, 0.225], ["H", 0.1667, 0.6667, 0.2475], ["H", 0.3333, 0.0, 0.2475], ["H", 0.1667, 0.1667, 0.2475], ["H", 0.3333, 0.5, 0.2475], ["H", 0.5, 0.8333, 0.2475], ["H", 0.5, 0.3333, 0.2475], ["H", 0.6667, 0.6667, 0.2475], ["H", 0.8333, 0.0, 0.2475], ["H", 0.6667, 0.1667, 0.2475], ["H", 0.8333, 0.5, 0.2475], ["H", 0.0, 0.8333, 0.2475], ["H", 0.0, 0.3333, 0.2475], ["O", 0.1485, 0.8222, 0.61], ["O", 0.4796, 0.8768, 0.6581], ["O", 0.6535, 0.8167, 0.8663], ["O", 0.0184, 0.8432, 0.9144], ["O", 0.9666, 0.0853, 0.8163], ["Ge", 0.7404, 0.4309, 0.8522], ["O", 0.1363, 0.7834, 0.8686], ["Ge", 0.653, 0.6684, 0.8521], ["O", 0.3027, 0.8778, 0.7041], ["O", 0.3213, 0.0136, 0.6523], ["O", 0.9544, 0.33, 0.7937], ["O", 0.7221, 0.5684, 0.8685], ["Ga", 0.1077, 0.6321, 0.8502], ["Ge", 0.0072, 0.3066, 0.9036], ["O", 0.8313, 0.2674, 0.9123], ["O", 0.5034, 0.5273, 0.964], ["O", 0.7344, 0.4552, 0.8145], ["Ge", 0.6554, 0.6733, 0.6865], ["O", 0.3434, 0.5887, 0.7942], ["O", 0.1723, 0.6853, 0.6575], ["O", 0.5165, 0.4942, 0.7041], ["O", 0.3457, 0.8668, 0.7987], ["Ge", 0.4938, 0.7545, 0.6354], ["O", 0.4794, 0.9978, 0.9649], ["O", 0.5668, 0.5315, 0.7736], ["O", 0.9258, 0.3289, 0.73], ["O", 0.3296, 0.1576, 0.6103], ["O", 0.3238, 0.1452, 0.965], ["O", 0.0126, 0.5, 0.9661], ["O", 0.7076, 0.6795, 0.9196], ["Ge", 0.6467, 0.9058, 0.7373], ["Ge", 0.138, 0.2635, 0.6448], ["Ge", 0.1902, 0.7621, 0.7299], ["O", 0.5682, 0.8636, 0.7708], ["Ga", 0.9353, 0.8991, 0.8093], ["O", 0.7833, 0.8615, 0.679], ["O", 0.5636, 0.7354, 0.72], ["Ga", 0.57, 0.5775, 0.7386], ["O", 0.0544, 0.9968, 0.8677], ["O", 0.233, 0.4355, 0.7166], ["Ge", 0.3215, 0.9911, 0.9507], ["O", 0.0312, 0.9205, 0.7135], ["Ga", 0.0138, 0.6591, 0.6357], ["O", 0.8343, 0.154, 0.9656], ["Ge", 0.1638, 0.9354, 0.887], ["O", 0.332, 0.0841, 0.8697], ["Ga", 0.9132, 0.4666, 0.8038], ["O", 0.5436, 0.9867, 0.8844], ["O", 0.489, 0.7295, 0.9183], ["Ge", 0.0577, 0.2502, 0.7958], ["Ge", 0.8736, 0.6902, 0.9284], ["O", 0.7663, 0.6754, 0.7225], ["Ge", 0.8833, 0.4722, 0.7335], ["O", 0.5122, 0.5035, 0.6108], ["Ge", 0.7375, 0.3448, 0.9287], ["O", 0.1752, 0.8391, 0.9666], ["O", 0.7123, 0.5726, 0.6654], ["Ge", 0.309, 0.8525, 0.6675], ["O", 0.0342, 0.3342, 0.6575], ["O", 0.0144, 0.9978, 0.6095], ["O", 0.849, 0.5227, 0.9165], ["O", 0.9767, 0.9913, 0.965], ["Ga", 0.7101, 0.3853, 0.6771], ["O", 0.8347, 0.1941, 0.6122], ["O", 0.1417, 0.4816, 0.9153], ["O", 0.1222, 0.9438, 0.8107], ["Ge", 0.8943, 0.3344, 0.6378], ["Ge", 0.1684, 0.8315, 0.7936], ["O", 0.0888, 0.087, 0.6589], ["Ga", 0.8106, 0.1699, 0.6995], ["O", 0.2017, 0.3244, 0.8217], ["O", 0.5418, 0.2946, 0.6558], ["O", 0.4826, 0.5317, 0.8402], ["O", 0.3188, 0.6543, 0.9656], ["O", 0.7584, 0.2277, 0.6678], ["Ge", 0.5848, 0.6847, 0.9431], ["O", 0.4974, 0.6436, 0.6641], ["O", 0.0035, 0.4944, 0.6108], ["Ge", 0.0737, 0.2901, 0.7284], ["O", 0.3461, 0.669, 0.6122], ["Ge", 0.3859, 0.7531, 0.7788], ["O", 0.6485, 0.8276, 0.6136], ["O", 0.1699, 0.3521, 0.9664], ["O", 0.6694, 0.8334, 0.9663], ["O", 0.8869, 0.7842, 0.7748], ["O", 0.3083, 0.3498, 0.6585], ["Ge", 0.4973, 0.1255, 0.8853], ["Ga", 0.0724, 0.1564, 0.8534], ["Ge", 0.6095, 0.88, 0.8976], ["O", 0.6489, 0.3279, 0.6095], ["O", 0.9221, 0.4673, 0.8481], ["O", 0.038, 0.183, 0.9219], ["O", 0.0204, 0.8258, 0.6569], ["Ga", 0.1468, 0.9776, 0.6308], ["O", 0.8705, 0.478, 0.6522], ["Ga", 0.6594, 0.4985, 0.6289], ["O", 0.1569, 0.3098, 0.6097], ["Ge", 0.8942, 0.8398, 0.7391], ["O", 0.7237, 0.391, 0.7148], ["O", 0.6247, 0.2527, 0.8593], ["Ge", 0.8934, 0.062, 0.9432], ["Ge", 0.4757, 0.156, 0.6305], ["O", 0.1479, 0.8485, 0.757], ["O", 0.8268, 0.9565, 0.7459], ["O", 0.8366, 0.6445, 0.6113], ["Ge", 0.1655, 0.5012, 0.9515], ["O", 0.1071, 0.2338, 0.7615], ["O", 0.3081, 0.9746, 0.9148], ["Ge", 0.3218, 0.5178, 0.8282], ["O", 0.6925, 0.3397, 0.9641], ["O", 0.5044, 0.0299, 0.6108], ["Ga", 0.3516, 0.4705, 0.6867], ["O", 0.7662, 0.7357, 0.8211], ["O", 0.5613, 0.2397, 0.9151], ["Ga", 0.7395, 0.594, 0.7895], ["O", 0.072, 0.6552, 0.8096], ["O", 0.8499, 0.6735, 0.9652], ["O", 0.6491, 0.0439, 0.7185], ["O", 0.8571, 0.5114, 0.768], ["O", 0.7721, 0.9712, 0.9159], ["O", 0.2806, 0.6878, 0.7482], ["O", 0.0259, 0.6226, 0.7169], ["Ge", 0.9711, 0.9277, 0.6788], ["O", 0.9746, 0.1522, 0.7039], ["O", 0.0312, 0.2849, 0.8682], ["O", 0.2511, 0.5891, 0.8511]]}, "definitions": "The barrier for holes is the channel's valence edge less the insulator's, and that for electrons is the insulator's conduction edge less the channel's. By our own rule, the glass's valence edge passes over one filled level for every 20 anions, which in oxides usually puts it 0.2 to 0.7 eV under the highest, and with nitrogen can put it further. Its conduction edge passes over up to as many empty levels that are spread over fewer than ten atoms.", "run_times": ["r²SCAN and HSE06 on the channel's crystal (8 atoms): 8 s on 16 vCPUs (Intel Xeon).", "melt, quench and vibrations of the glass with PET-MAD, 6 runs (114 atoms): 1,743 to 1,894 s each on 4 vCPUs (AMD EPYC).", "r²SCAN relaxation of the glass in the DFT code, 6 runs (114 atoms): 150 to 1,273 s each on 16 vCPUs (Intel Xeon).", "levels of the glass in the DFT code, once with HSE06 and twice with dielectric-dependent PBE0, 6 runs (114 atoms): 797 to 2,028 s each on 16 vCPUs (AMD EPYC, Intel Xeon).", "melt and quench of the insulator on the channel with PET-MAD, 10 runs (294 atoms): 966 to 7,443 s each on 16 vCPUs (AMD EPYC, Intel Xeon).", "r²SCAN relaxation of the stack in the DFT code, 10 runs (390 atoms): 240 to 1,177 s each on 16 vCPUs (Intel Xeon)."]}